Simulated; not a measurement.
{"formula": "AgNb2F12", "space_group": "P-1", "property": "one free layer's structure and bands, and the energy to peel it off the crystal", "method": {"name": "r²SCAN+rVV10, with HSE06 for the gap that is marked so", "program": "dft", "known_error": "Layers with moments or a Hubbard U are all but untested against measurement, and in our tests of r²SCAN+rVV10 on others its exfoliation energies lay within the wide scatter of measurements for three crystals and 35% under the one measurement for a fourth, the gaps of 11 monolayers were on average a fifth narrower than tunnelling spectra give on a substrate (which itself narrows them), and the ionisation energies of three dichalcogenides were within 0.15 eV of the usual values on a substrate, so that with the narrow gaps their affinities came out 0.4 to 0.6 eV too large, while wide-gap BN's ionisation energy was 1.5 eV too small. Those tests were all without HSE06."}, "notes": ["Here k is in the reciprocal vectors of the layer's cell.", "The layer's values leave out spin–orbit coupling.", "The free layer keeps the order of spins that it has within the crystal, and no other was tried.", "The shortest contact between the crystal's layers is F–F.", "The layer was relaxed with about 14 Å of vacuum between its images, keeping its symmetry, and wasn't tested for distortions or unstable vibrations. Its cell is converged to about 0.3% by its stress, with any steps made between relaxations in fixed cells.", "The space group and the ground state are the bulk crystal's, as are the sizes of the errors in the later notes, though their warnings about the method hold for the layer too.", "The remaining notes are on the crystal's structure and ground state.", "Without a U, the gap in r²SCAN+rVV10 of a compound with moments on an open d shell can be several times too narrow.", "r²SCAN+rVV10 can choose the wrong magnetic order, or give one to a crystal that really has none."], "caution": "Some of these results are doubtful; see the notes after them.", "structure": {"free_layer": {"layer_group_in_its_standard_setting": "p-1", "cell": {"a": 4.949, "b": 5.432, "gamma": 114.3}, "columns": ["element", "x", "y", "height_Å", "moment_within_its_sphere_μB"], "atoms": [["Ag", 0.0, 0.0, 0.0, 0.62], ["Nb", 0.7258, 0.4083, -2.382, 0.0], ["Nb", 0.2742, 0.5917, 2.382, 0.0], ["F", 0.6373, 0.5553, -3.884, 0.0], ["F", 0.7695, 0.1263, -3.236, 0.0], ["F", 0.127, 0.6409, -2.342, 0.0], ["F", 0.3185, 0.2132, -1.94, 0.0], ["F", 0.6897, 0.6837, -1.131, 0.09], ["F", 0.7918, 0.247, -0.654, 0.08], ["F", 0.2082, 0.753, 0.654, 0.08], ["F", 0.3103, 0.3163, 1.131, 0.09], ["F", 0.6815, 0.7867, 1.94, 0.0], ["F", 0.873, 0.3591, 2.342, 0.0], ["F", 0.2305, 0.8737, 3.236, 0.0], ["F", 0.3627, 0.4447, 3.884, 0.0]], "relaxed_in": "r²SCAN+rVV10"}, "bulk_crystal": {"cell": {"a": 4.973, "b": 5.422, "c": 8.81, "alpha": 76.46, "beta": 88.35, "gamma": 65.26}, "sites": [["Ag", "1a", 0, 0, 0], ["Nb", "2i", 0.2326, 0.5262, 0.7211], ["F", "2i", 0.1677, 0.2449, 0.2736], ["F", "2i", 0.1807, 0.2804, 0.6239], ["F", "2i", 0.1997, 0.2779, 0.9244], ["F", "2i", 0.2873, 0.7415, 0.8659], ["F", "2i", 0.2954, 0.7512, 0.5453], ["F", "2i", 0.3526, 0.6892, 0.2254]], "relaxed_in": "r²SCAN+rVV10", "starting_structure": "a guess, made by putting other elements into another crystal's structure, and relaxing or resizing it with learned potentials"}}, "values": {"exfoliation_energy_meV_per_Å2": 16.2, "exfoliation_energy_meV_per_atom": 27, "layer_band_gap_eV": 1.38, "layer_gap_is_direct": null, "layer_least_direct_gap_within_one_spin_eV": 1.39, "layer_least_direct_gap_at": "a point near k = (0.54, −0.2)", "layer_band_gap_hse06_eV": 3.3, "layer_ionisation_energy_eV": 9.29, "layer_electron_affinity_eV": 7.91, "layer_magnetic_order": "ferromagnetic", "layer_net_moment_μB_per_formula_unit": 1.0, "layer_thickness_between_outermost_nuclei_Å": 7.77, "layer_strain_when_freed_percent": {"least": -0.5, "greatest": 0.6}, "layer_spacing_in_the_crystal_Å": 8.54, "shortest_contact_between_layers_Å": 2.81}, "ground_state": {"method": "r²SCAN+rVV10", "program": "dft", "energy_above_hull_meV_per_atom": 0, "magnetic_order": "ferromagnetic", "kind_of_order_is_decided_in_this_method": false}, "notes_on_the_results": {"notes": ["The layer's gap comes out indirect, with its valence top at k = (0.5, 0) and its conduction bottom at a point near k = (0.47, −0.22), but by under 0.1 eV, too little for the method to settle.", "In HSE06, by the DFT code, at the same positions and without spin–orbit coupling, the layer's gap is 3.30 eV. The crystal's gap in HSE06 is 3.26 eV.", "The remaining notes are on the crystal's structure and ground state.", "The magnetic order is undecided, since the lowest states are too close to rank with confidence."]}, "run_times": {"this_property": ["r²SCAN+rVV10 single point, 8 runs (15 atoms, spin-polarised): from 9 s (25 k-points, cell with vacuum) to 16 s (100 k-points) on 16 vCPUs (AMD EPYC), summing to 91 s.", "r²SCAN+rVV10 relaxation in a fixed cell, 6 runs (15 atoms, 25 k-points, spin-polarised, cell with vacuum): from 13 s (6 steps) to 21 s (7 steps) on 16 vCPUs (AMD EPYC), summing to 99 s.", "r²SCAN+rVV10 single point with band energies, 2 runs (15 atoms, 25 k-points, spin-polarised, cell with vacuum): 19 s (bands at 66 k-points) and 27 s (bands at 94 k-points) on 16 vCPUs (AMD EPYC).", "HSE06 single point with band energies (15 atoms, 20 k-points, bands at 5 k-points, spin-polarised, cell with vacuum): 42 s on 32 vCPUs (AMD EPYC).", "HSE06 single point with band energies (15 atoms, 40 k-points, bands at 5 k-points, spin-polarised): 51 s on 16 vCPUs (AMD EPYC).", "Together these used 99 vCPU-minutes."]}}